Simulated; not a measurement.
{"material": "amorphous Fe₈₂B₁₂Co₆", "nominal_atomic_percent": {"B": 12.0, "Co": 6.0, "Fe": 82.0}, "how_its_cells_were_made": "The learned potential PET-OMat-S 1.0 cooled 4 melts of about 100 atoms (starting temperature 2600 to 2700 K) at 71 to 74 K/ps, with its pressure corrected to DFT's, to 45% of their starting temperature, and then to 300 K in a few ps. VASP, in r²SCAN at one k-point, with collinear spin from a ferromagnetic start, then relaxed each glass's atoms and volume at 0 K. So fast a quench leaves more disorder than a real glass has, and the composition may really crystallise or unmix.", "cell": "Number 3 of 4. One cell's values scatter about the glass's.", "atoms_in_the_cell": {"B": 12, "Co": 6, "Fe": 82}, "structure": {"method": "A learned potential's quench, relaxed in r²SCAN by VASP.", "cubic_cell_side_angstrom": 10.355, "positions_angstrom": {"B": [[8.48, 7.19, 9.71], [5.75, 8.49, 3.84], [5.58, 9.33, 0.83], [5.21, 1.92, 3.54], [5.29, 3.75, 5.87], [8.15, 8.78, 6.07], [7.98, 4.89, 7.1], [3.03, 4.36, 9.36], [4.19, 5.72, 2.07], [0.39, 7.12, 2.84], [1.78, 3.26, 1.76], [0.92, 7.0, 8.61]], "Co": [[5.38, 4.07, 3.65], [6.23, 5.64, 1.84], [9.62, 3.44, 4.46], [0.45, 8.81, 1.27], [2.07, 5.14, 0.65], [0.61, 2.18, 6.18]], "Fe": [[2.49, 7.01, 2.2], [0.07, 6.58, 0.31], [3.35, 0.78, 8.61], [10.18, 8.07, 6.76], [8.76, 1.31, 4.76], [3.55, 4.94, 5.71], [3.63, 7.26, 6.27], [4.6, 6.38, 4.02], [5.43, 0.04, 2.67], [7.11, 6.61, 3.91], [1.37, 8.94, 3.3], [2.1, 7.66, 10.29], [6.97, 0.19, 6.82], [6.58, 1.89, 9.17], [9.45, 10.33, 6.62], [10.23, 8.76, 9.12], [9.64, 5.88, 4.47], [5.94, 5.75, 6.11], [7.82, 8.41, 8.11], [8.52, 3.88, 8.87], [2.06, 2.45, 10.1], [8.79, 6.95, 2.15], [8.42, 5.35, 0.36], [8.51, 0.52, 8.85], [9.87, 2.37, 2.42], [3.99, 3.95, 1.02], [2.35, 3.29, 7.49], [3.73, 8.57, 4.16], [10.34, 2.41, 8.65], [4.51, 0.8, 0.34], [0.98, 0.4, 7.99], [3.57, 2.05, 2.25], [6.08, 8.17, 5.88], [8.2, 6.7, 6.17], [7.35, 9.78, 4.42], [6.53, 7.44, 0.11], [6.5, 3.57, 7.5], [6.4, 2.1, 5.22], [1.84, 8.95, 5.65], [5.21, 7.41, 8.13], [0.55, 0.45, 4.51], [0.01, 3.74, 0.5], [7.12, 0.48, 0.84], [2.89, 4.52, 3.19], [8.45, 2.35, 6.92], [4.61, 4.82, 7.93], [6.99, 5.97, 8.54], [8.5, 9.01, 0.32], [6.33, 4.3, 10.13], [9.96, 4.3, 6.78], [3.76, 2.66, 4.89], [4.9, 7.74, 2.02], [10.05, 0.83, 0.24], [9.23, 10.25, 2.51], [1.29, 6.16, 6.7], [4.43, 6.12, 10.3], [8.08, 4.37, 2.62], [2.94, 0.43, 3.87], [4.12, 8.69, 9.83], [7.59, 4.25, 5.12], [1.8, 6.7, 4.44], [6.12, 9.81, 9.15], [7.38, 1.94, 3.05], [1.38, 4.32, 5.18], [4.44, 9.57, 7.17], [0.49, 4.97, 2.61], [5.89, 2.6, 1.46], [2.63, 0.89, 6.2], [9.53, 8.41, 4.33], [4.47, 2.87, 9.33], [4.81, 1.9, 7.08], [2.89, 6.25, 8.48], [1.54, 2.53, 3.75], [1.91, 10.13, 10.15], [3.28, 9.5, 1.72], [2.25, 8.63, 8.01], [5.05, 0.16, 5.05], [8.25, 2.57, 0.57], [1.4, 0.86, 1.95], [7.14, 8.69, 2.3], [9.39, 6.21, 8.25], [0.9, 4.78, 8.9]]}}, "density": {"method": "The volume that VASP's r²SCAN gave after the learned potential's quench.", "known_error": "Against 31 measured amorphous metals it was 3% high on average, and its root-mean-square error in a change was 9%.", "g_per_cm3": 7.57}}